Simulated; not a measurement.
{"formula": "LiScPdSn", "space_group": "F-43m", "property": "spin–orbit splittings at the band edges", "method": {"name": "r²SCAN with spin–orbit coupling", "program": "dft", "known_error": "In our tests on 11 semiconductors with no atom heavier than tellurium, r²SCAN's split-off energies were typically 5% under the measured ones (in Carrier and Wei, arXiv:cond-mat/0403409), while its gaps are usually too narrow, and its spin splittings have had only one test against measurement (Sakano et al., arXiv:1205.3005)."}, "notes": ["The bands, and so the gap, were made self-consistent with spin–orbit coupling, with no atom moved.", "Coordinates of k are in the reciprocal axes of the conventional cell.", "The remaining notes are on the crystal's structure and ground state.", "In an intermetallic compound, boride, carbide or silicide of a transition metal, the gap in r²SCAN can be too wide as well as too narrow."], "values": {"r²SCAN_gap_without_the_coupling_eV": 0.48, "r²SCAN_gap_with_the_coupling_eV": 0.49, "valence_top_at": "near k = (0.23, 0.23, 0)", "conduction_bottom_at": "X", "valence_spin_splitting_meV": 2, "conduction_spin_splitting_meV": 0, "conduction_spin_splitting_coefficient_α_eV_Å": 0.12}, "structure": {"cell": {"a": 6.494}, "sites": [["Li", "4a", 0, 0, 0], ["Sc", "4c", 0.25, 0.25, 0.25], ["Pd", "4b", 0.5, 0.5, 0.5], ["Sn", "4d", 0.75, 0.75, 0.75]], "relaxed_in": "r²SCAN", "starting_structure": "a calculated one from the Open Quantum Materials Database"}, "ground_state": {"method": "r²SCAN", "program": "dft", "energy_above_hull_meV_per_atom": 0, "magnetic_order": "none"}, "notes_on_the_results": {"notes": ["Without the coupling, neither edge is a threefold level that lies clear of the other bands, so no split-off energy is given.", "Spins at the valence edge: the band's two branches lie 2.4 meV apart. The edge is a valley away from the k-points at which time reversal makes them meet, so it has no linear coefficient.", "Spins at the conduction edge: the band's two branches lie within 1 meV of each other. Near X they part by 2αk, with a linear coefficient α of 0.12 eV Å across [1 0 0] and next to nothing along it. The spins turn the opposite way to k as k goes round the point, in Dresselhaus's pattern. Their component along any one axis makes up at most 50% of their squared length, with each direction of k weighted by its splitting squared. The points that are equivalent to it, or nearly, have other axes, and over them all the share is 33%. Rashba's pattern makes up 0% of the spins' squared length, with the same weights."]}, "run_times": {"this_property": ["r²SCAN+SOC single point with band energies (4 atoms, 6×6×6 k-mesh, with a search for the band edges over many further k-points): 16 s on 4 vCPUs (AMD EPYC)."]}}